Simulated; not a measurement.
{"formula": "CuNbO3", "space_group": "C2/m", "property": "phonon spectrum", "method": {"name": "harmonic phonons by finite displacements in r²SCAN", "program": "Our DFT code for the forces and phonopy 4.13 for the interpolation, with our own scripts for the force constants and sums", "known_error": "In our tests of r²SCAN, 11 of 136 crystals with a measured structure had an imaginary mode, and in 7 crystals whose lowest mode was at 20i to 73i cm⁻¹, VASP's lay within 9 cm⁻¹ of it."}, "notes": ["The force constants are from frozen waves at 6 distinct wavevectors, on a superlattice that is at least 12 Å across.", "The LO–TO splitting is from Born charges and ε∞ found by perturbation theory in our DFT code with r²SCAN.", "The optical frequencies at Γ are without the shift of the longitudinal modes.", "The zone's boundary is listed only where a wave doubles the cell.", "The dispersion's lines are in the reciprocal axes of the conventional cell, and run from Γ up to the wave that doubles the primitive cell. A point with * is interpolated, which is least sure for the lowest branches, and can make a real mode imaginary. At ζ = 0 the longitudinal modes have their shift for that direction. A mode with * that lies below the lowest calculated one may be the interpolation's own error.", "A negative frequency is an imaginary one.", "Wavevectors q are in the reciprocal axes of the conventional cell.", "The remaining notes are on the crystal's structure and ground state.", "r²SCAN binds monovalent Cu in oxides too weakly against divalent Cu and the metal, by about 0.1 eV for each Cu atom in our test against measurement. So it makes Cu₂O unstable against CuO and Cu, though the real one is stable.", "r²SCAN puts Cu's and Ag's filled d levels too high, so such a compound's gap is typically 0.8 to 1.5 eV too narrow, and can close."], "caution": "Some of these results are doubtful; see the notes after them.", "structure": {"cell": {"a": 9.545, "b": 8.549, "c": 6.746, "beta": 90.47}, "sites": [["Cu", "4g", 0, 0.1536, 0], ["Cu", "4i", 0.2184, 0, 0.2057], ["Nb", "4h", 0, 0.2015, 0.5], ["Nb", "4i", 0.2519, 0, 0.7297], ["O", "4i", 0.1287, 0, 0.4435], ["O", "4i", 0.3161, 0, 0.9803], ["O", "8j", 0.0956, 0.1636, 0.761], ["O", "8j", 0.131, 0.3381, 0.3913]], "relaxed_in": "r²SCAN", "starting_structure": "a measured one from the Crystallography Open Database"}, "values": {"has_imaginary_modes": true, "most_imaginary_frequency_cm-1": -34, "most_imaginary_at": "q = (1, 0, 0)", "highest_frequency_cm-1": 942, "optical_frequencies_at_gamma_cm-1": [38, 72, 81, 92, 92, 95, 96, 108, 117, 124, 126, 127, 135, 142, 161, 165, 171, 172, 195, 220, 227, 248, 248, 256, 256, 261, 281, 282, 299, 301, 321, 336, 350, 374, 386, 397, 407, 416, 420, 453, 458, 476, 481, 483, 495, 580, 591, 594, 596, 610, 657, 690, 762, 801, 834, 879, 883], "highest_longitudinal_frequency_at_gamma_cm-1": 923, "frequencies_at_zone_boundary_cm-1": {"q = (1, 0, 0)": [-34, 10, 62, 66, 68, 75, 85, 87, 91, 95, 109, 110, 121, 131, 135, 143, 148, 149, 156, 167, 189, 195, 220, 222, 236, 241, 244, 245, 252, 258, 283, 295, 308, 339, 344, 377, 381, 394, 409, 417, 417, 438, 441, 470, 482, 488, 504, 586, 594, 596, 598, 609, 634, 657, 698, 780, 797, 835, 883, 942], "q = (1, 0, 1/2)": [4, 13, 48, 69, 79, 80, 87, 93, 95, 98, 101, 109, 123, 125, 146, 148, 150, 154, 174, 178, 187, 210, 212, 224, 227, 239, 246, 251, 258, 260, 282, 305, 318, 333, 352, 361, 374, 388, 394, 411, 411, 432, 439, 470, 474, 484, 505, 580, 589, 600, 605, 621, 644, 656, 698, 772, 795, 823, 890, 922], "q = (0, 0, 1/2)": [35, 36, 46, 78, 79, 85, 85, 88, 94, 95, 112, 115, 124, 127, 133, 163, 167, 172, 177, 178, 181, 186, 193, 217, 234, 236, 250, 264, 277, 281, 283, 316, 318, 320, 339, 354, 362, 365, 385, 397, 413, 423, 443, 449, 467, 481, 485, 494, 572, 603, 609, 610, 620, 655, 697, 802, 830, 851, 878, 888], "q = (1/2, 1/2, 0)": [41, 45, 63, 69, 81, 84, 87, 88, 92, 95, 106, 108, 120, 130, 135, 148, 150, 154, 163, 164, 178, 198, 209, 218, 231, 238, 255, 258, 265, 271, 294, 299, 311, 320, 342, 355, 383, 392, 406, 413, 418, 430, 446, 470, 482, 486, 509, 554, 588, 594, 601, 603, 642, 658, 688, 780, 822, 846, 893, 915], "q = (1/2, 1/2, 1/2)": [56, 58, 69, 73, 79, 80, 87, 91, 92, 95, 101, 104, 123, 132, 136, 152, 162, 165, 170, 177, 194, 195, 214, 218, 227, 246, 246, 254, 258, 284, 295, 299, 305, 323, 349, 361, 370, 372, 391, 404, 415, 432, 440, 462, 478, 481, 509, 551, 579, 594, 609, 613, 648, 659, 689, 772, 816, 835, 895, 896]}, "dispersion_cm-1": {"(ζ, 0, 0)": {"ζ = 0": [0, 0, 0, 38, 72, 81, 92, 92, 95, 96, 111, 117, 124, 126, 127, 135, 147, 165, 166, 171, 172, 195, 227, 243, 248, 251, 256, 261, 281, 282, 284, 299, 301, 329, 336, 350, 386, 386, 397, 408, 416, 420, 453, 476, 481, 483, 495, 580, 582, 591, 594, 606, 610, 657, 690, 801, 819, 834, 883, 921], "ζ = 1/2*": [34, 44, 57, 65, 76, 85, 88, 89, 92, 100, 100, 105, 110, 125, 137, 138, 154, 159, 162, 165, 179, 189, 219, 231, 235, 248, 250, 251, 260, 279, 284, 314, 318, 323, 333, 356, 384, 396, 406, 409, 418, 422, 451, 476, 482, 487, 490, 582, 584, 597, 599, 608, 620, 658, 692, 801, 803, 832, 883, 932], "ζ = 1": [-34, 10, 62, 66, 68, 75, 85, 87, 91, 95, 109, 110, 121, 131, 135, 143, 148, 149, 156, 167, 189, 195, 220, 222, 236, 241, 244, 245, 252, 258, 283, 295, 308, 339, 344, 377, 381, 394, 409, 417, 417, 438, 441, 470, 482, 488, 504, 586, 594, 596, 598, 609, 634, 657, 698, 780, 797, 835, 883, 942]}, "(0, ζ, 0)": {"ζ = 0": [0, 0, 0, 38, 72, 81, 92, 92, 96, 96, 108, 117, 124, 126, 127, 135, 142, 161, 165, 171, 172, 195, 220, 239, 248, 249, 256, 256, 261, 281, 283, 299, 321, 336, 350, 350, 374, 386, 397, 407, 420, 445, 453, 458, 476, 483, 495, 544, 591, 594, 596, 610, 647, 657, 690, 762, 834, 879, 883, 901], "ζ = 1/2*": [-19, 33, 45, 54, 77, 82, 86, 91, 91, 100, 105, 119, 122, 133, 140, 145, 148, 156, 161, 172, 174, 195, 211, 227, 228, 238, 245, 260, 261, 285, 295, 296, 304, 316, 349, 367, 368, 392, 408, 417, 418, 444, 449, 468, 479, 486, 494, 559, 589, 595, 599, 609, 643, 658, 692, 771, 823, 855, 881, 923], "ζ = 5/6*": [-36, 37, 53, 67, 72, 83, 84, 87, 91, 95, 108, 110, 121, 135, 137, 143, 148, 151, 155, 164, 190, 199, 207, 222, 237, 238, 243, 253, 256, 259, 286, 298, 307, 332, 346, 376, 379, 394, 409, 417, 418, 440, 442, 470, 482, 488, 502, 581, 592, 596, 599, 609, 636, 657, 697, 779, 802, 837, 883, 940], "ζ = 1": [-34, 10, 62, 66, 68, 75, 85, 87, 91, 95, 109, 110, 121, 131, 135, 143, 148, 149, 156, 167, 189, 195, 220, 222, 236, 241, 244, 245, 252, 258, 283, 295, 308, 339, 344, 377, 381, 394, 409, 417, 417, 438, 441, 470, 482, 488, 504, 586, 594, 596, 598, 609, 634, 657, 698, 780, 797, 835, 883, 942]}, "(0, 0, ζ)": {"ζ = 0": [0, 0, 0, 38, 72, 81, 92, 92, 95, 96, 109, 117, 124, 126, 127, 135, 142, 162, 165, 171, 172, 195, 221, 227, 248, 249, 256, 260, 261, 281, 282, 299, 301, 323, 336, 350, 380, 386, 397, 411, 416, 420, 453, 458, 481, 482, 483, 495, 580, 591, 594, 610, 630, 657, 690, 801, 834, 845, 881, 883], "ζ = 1/4*": [17, 22, 46, 71, 75, 80, 91, 92, 96, 96, 99, 118, 121, 124, 136, 142, 154, 163, 166, 176, 177, 192, 216, 230, 233, 246, 249, 259, 273, 278, 283, 308, 308, 322, 337, 353, 372, 374, 396, 398, 417, 421, 448, 455, 471, 484, 485, 494, 575, 598, 600, 609, 628, 655, 694, 802, 832, 848, 879, 887], "ζ = 1/2": [35, 36, 46, 78, 79, 85, 85, 88, 94, 95, 112, 115, 124, 127, 133, 163, 167, 172, 177, 178, 181, 186, 193, 217, 234, 236, 250, 264, 277, 281, 283, 316, 318, 320, 339, 354, 362, 365, 385, 397, 413, 423, 443, 449, 467, 481, 485, 494, 572, 603, 609, 610, 620, 655, 697, 802, 830, 851, 878, 888]}}, "density_of_states": {"bin_width_cm-1": 50, "percent_of_modes": [3, 14, 9, 10, 8, 8, 6, 6, 7, 6, 1, 5, 5, 3, 0, 2, 3, 2, 1], "percent_imaginary": 0.2}, "mean_frequency_cm-1": null, "zero_point_energy_meV_per_atom": null, "vibrational_entropy_J_per_K_mol_atoms": null, "isochoric_heat_capacity_J_per_K_mol_atoms": null}, "ground_state": {"method": "r²SCAN", "program": "our DFT code", "energy_above_hull_meV_per_atom": 32, "magnetic_order": "none"}, "notes_on_the_results": {"notes": ["There are imaginary modes at 1 of the 6 wavevectors that were calculated. The lowest calculated mode is 34i cm⁻¹ at the zone-boundary point q = (1, 0, 0). It has 81% of its kinetic energy on Nb and 15% on O. O moves furthest. So the crystal would distort at 0 K, unless zero-point motion prevents it. Heat can make such a structure stable, which harmonic phonons can't show.", "The sums over the modes don't count as values, since they need every mode to be real. With every imaginary mode, which is 0.2% of all, taken as a real one of the same size, the sums over the zone give a mean frequency of 339 cm⁻¹, a zero-point energy of 63.0 meV per atom, and at 298 K an entropy of 23.2 and a heat capacity of 19.4 J/(K·mol of atoms). The lowest gap in the spectrum runs from 659 to 688 cm⁻¹."]}, "run_times": {"this_property": ["Our DFT code, r²SCAN single point, 149 runs: from 10 s (20 atoms, 128 k-points) to 68 s (40 atoms, 64 k-points) on 16 vCPUs (AMD EPYC), summing to 99 min.", "Our DFT code, r²SCAN DFPT permittivity and Born charges with their ground state (20 atoms, 96 k-points, further k-points of its own for the field's response): 58 s on 16 vCPUs (AMD EPYC).", "phonopy, phonon spectrum and thermal properties from given force constants (20 atoms): 7 s on 4 vCPUs (AMD EPYC).", "phonopy, phonon density of states from given force constants (20 atoms): 4 s on 4 vCPUs (AMD EPYC).", "phonopy, phonon dispersion from given force constants (20 atoms): 2 s on 4 vCPUs (AMD EPYC).", "Together these used 27 vCPU-hours."]}}